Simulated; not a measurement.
{"formula": "HgSe", "space_group": "P3_221", "property": "point defect", "of": {"defect": "Se on Hg's site"}, "method": {"name": "HSE06 supercell at one k-point, with the atoms held where r²SCAN+rVV10 left them after a search in PBEsol, and corrected for its size", "program": "VASP 6.6.1, with our DFT code for the band gap and the permittivities, and pydefect 0.10.1 for the correction", "known_error": "This sort of defect wasn't checked systematically, but donors' levels deeper than 0.1 eV were 0.3 eV from measured ones on average, and anion vacancies' 0.5 eV."}, "notes": ["Charges from +4 to 0 were calculated, in a supercell of 54 atoms whose images lie 12.3 Å apart. There, at one mean-value k-point, away from Γ, VASP relaxed 18 defect structures with PBEsol, and then, with r²SCAN+rVV10, the best at each charge that the defect held. A relaxation stops, often at its first step in the second functional, once it is predicted to gain under 4 meV more in the first or 8 meV in the second, and that gain is counted. One that runs out of steps may have up to 50 meV left. The size correction (after Kumagai and Oba) uses a static permittivity of 20 to 29 by axis.", "Only the nearest neighbours are listed, so longer bonds may be left out.", "The remaining notes are on the crystal's structure and ground state.", "Without spin–orbit coupling, a narrow gap in r²SCAN+rVV10 of a compound of Sb, Te, Hg or Tl can be too wide as well as too narrow."], "caution": "Some of these results are doubtful; see the notes after them.", "values": {"host_band_gap_eV": 1.42, "stable_charges": null, "transition_levels": [{"charges": "+1/0", "above_valence_band_eV": null, "below_conduction_band_eV": null}]}, "structure": {"cell": {"a": 4.299, "c": 9.793}, "sites": [["Hg", "3a", 0.3041, 0, "2/3"], ["Se", "3b", 0.4857, 0, "1/6"]], "relaxed_in": "r²SCAN+rVV10", "starting_structure": "a calculated one from the Materials Project"}, "ground_state": {"method": "r²SCAN+rVV10", "program": "our DFT code", "energy_above_hull_meV_per_atom": 0, "magnetic_order": "none"}, "notes_on_the_results": {"notes": ["VASP then ran HSE06 on three of the defect's structures and on the perfect cell, with the atoms held. Those are the states that were stable in r²SCAN or might become so, and the hybrid hasn't tested any other charge. The valence-band top is the perfect cell's highest level, moved by r²SCAN's step from its k-point to the true top, and the gap of 1.4 eV is HSE06's by our DFT code. These values leave out spin–orbit coupling, which narrows the ground state's gap by 0.02 eV.", "A carrier is widely spread in the hybrid. In so small a cell its exchange with itself and the size correction then make its level too deep, so that isn't settled.", "A charge of +2 isn't counted, since its last carriers may belong to the host, and stay near the defect only in so small a cell. But it may be a real state of the defect.", "As the Fermi level rises through the gap, the defect's charge seems to go from +2 to +1, then 0. (+2/+1) isn't settled, and came out 0.19 eV above the valence-band top and 1.23 eV below the conduction-band bottom. (+1/0) isn't settled, and came out 0.27 eV above the valence-band top and 1.15 eV below the conduction-band bottom. No negative state was found to be stable in the gap.", "Counting from the valence-band top, the study from r²SCAN+rVV10's energies, in the same gap, has (+2/0) at 0.23 eV. Not all of that study's levels are settled.", "At a charge of +2, it has 4 Se at 2.44 to 2.70 Å, where Hg had 2 Se at 2.52 Å. At a charge of +1, with one unpaired electron and 64% of the atoms' spin on two Se, it has 3 Se at 2.41 to 2.65 Å, where Hg had 2 Se at 2.52 Å. At a charge of 0, it has 3 Se at 2.43 to 2.73 Å, where Hg had 2 Se at 2.52 Å, and lies 0.4 Å off the site.", "At a charge of +1 a carrier has a wide orbital, which in so small a cell gains up to 0.09 eV too much by exchange with itself, so it may be bound that much less.", "No run was made at a negative charge, since the search stops where PBEsol shows no level of the defect's own for more electrons, so such a state isn't ruled out. That near the valence-band top, and at so high a charge, (+2/+1) may not lie in the gap at all, given the error of the correction for the cell's size. Not every starting structure settled in the search for a distortion that traps an electron at a charge of +2, so a lower state at a charge of +1 may have been missed."]}, "run_times": {"this_property": ["Our DFT code, r²SCAN single point, 2 runs (6 atoms): 6 s (81 k-points) and 8 s (243 k-points) on 4 vCPUs.", "Our DFT code, r²SCAN single point with band energies, 5 runs (6 atoms): from 3 s (81 k-points, bands at 19 k-points) to 16 s (81 k-points, bands at 69 k-points) on 4 vCPUs, summing to 39 s.", "Our DFT code, HSE06 single point with band energies (6 atoms, 144 k-points, bands at 2 k-points): 47 s on 16 vCPUs (AMD EPYC).", "Our DFT code, r²SCAN DFPT Γ-point phonons, permittivity and Born charges with their ground state (6 atoms, 196 k-points, further k-points of its own for the field's response): 79 s on 4 vCPUs (AMD EPYC 9R45).", "pydefect, finite-size charge corrections, 17 runs: 2 to 3 s each on 4 vCPUs, summing to 36 s.", "Its runs, timed or not, include those on the perfect crystal, and the semilocal search for the defect's structures."]}}